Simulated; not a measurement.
{"formula": "Sc3Au2", "space_group": "P4/mbm", "property": "relaxed structure and formation energy", "method": {"name": "r²SCAN", "program": "our DFT code", "known_error": "On alloys and other crystals with few anions or none in our tests, it missed measured formation enthalpies by 0.05 eV per atom and volumes by 1.5% on average. Its competing phases and elements may have used any of our builds. Put on one zero, their energies agreed within 0.13 meV per atom in nine of ten, but about one magnetic run in fifty ended in another state."}, "notes": ["A learned potential took the relaxation's first steps, and DFT finished it. No distortion of lower symmetry was looked for, except any that an order of spins or orbitals brings, so the crystal may be unstable against one.", "The values with spin–orbit coupling rest on a further run, with no atom moved and the spins started along c. All the others leave it out. In our tests on six compounds, our DFT code and VASP differed by 0.01 eV per atom on average in the coupling's effect on the formation energy.", "The hull is built from a list of measured and predicted phases of these elements, in the same method. Most of those were relaxed by a learned potential and then loosely by DFT, which in a few left the potential's cell as it was.", "In our tests the cohesive energies of 22 transition metals missed by 0.4 eV per atom on average, and a compound carries its elements' errors in proportion.", "The states at the Fermi level are averaged over about 0.1 eV.", "A label such as Sc1 counts that element's sites, in the structure's order.", "The formation energy is relative to hcp Sc (ferromagnetic in r²SCAN, unlike the real metal; the moments lower that metal by about 40 meV per Sc atom) and fcc Au.", "Our list of phases has no other structure of this formula, so none was compared."], "caution": "Some of these results are doubtful; see the notes after them.", "values": {"formation_energy_eV_per_atom": -0.716, "energy_above_hull_meV_per_atom": 57, "cohesive_energy_eV_per_atom": 4.5, "band_gap_eV": 0.0, "states_at_fermi_level_per_eV_per_atom": 0.9, "unenhanced_sommerfeld_coefficient_mJ_per_K2_per_mol_of_atoms": 2.12, "density_g_per_cm3": 8.43, "volume_Å3_per_atom": 20.84, "magnetic_order": "antiferromagnetic", "kind_of_order_is_decided_in_this_method": true, "net_moment_μB_per_formula_unit": 0.0, "formation_energy_with_spin_orbit_eV_per_atom": -0.757, "band_gap_with_spin_orbit_eV": 0.0, "states_at_fermi_level_with_spin_orbit_per_eV_per_atom": 0.91, "dimensions_of_bonding": 3, "is_polar": false, "nearest_neighbours_Å": {"Sc–Au": 2.81}, "neighbours": {"Sc1": "4 Au at 3.02 Å and 10 Sc (8 at 3.39 and 2 at 3.44 Å)", "Sc2": "6 Au (2 at 2.81 and 4 at 2.90 Å) and 7 Sc (4 at 3.39, 2 at 3.44 and 1 at 3.55 Å)", "Au": "8 Sc (2 at 2.81, 4 at 2.90 and 2 at 3.02 Å) and 1 Au at 3.01 Å"}, "lowest_mixture_of_other_formulas": [{"formula": "Sc2Au", "space_group": "Pnma", "share_of_atoms": 0.6, "formation_energy_eV_per_atom": -0.715, "structure_is_from": "the Materials Project"}, {"formula": "ScAu", "space_group": "Cmcm", "share_of_atoms": 0.4, "formation_energy_eV_per_atom": -0.86, "structure_is_by_analogy": true}], "energy_above_that_mixture_meV_per_atom": 57}, "structure": {"cell": {"a": 7.779, "c": 3.444}, "sites": [["Sc", "2a", 0, 0, 0], ["Sc", "4h", 0.1614, 0.6614, 0.5], ["Au", "4g", 0.3632, 0.8632, 0]], "relaxed_in": "r²SCAN", "before_relaxation": {"source": "a calculated one from the Alexandria database", "space_group": "P4/mbm", "cell": {"a": 7.786, "c": 3.49}, "sites": [["Sc", "2a", 0, 0, 0], ["Sc", "4h", 0.1624, 0.6624, 0.5], ["Au", "4g", 0.3636, 0.8636, 0]]}}, "notes_on_the_results": {"notes": ["The ScAu in the mixture lies 5 meV per atom below a measured form, which is in space group Pm-3m (COD 1510291).", "The relaxed crystal is itself among the listed phases, one built by analogy with a form of Y₃Au₂.", "DFT often gives a metal weak moments that the real one lacks, so this one's may not be real."]}, "run_times": {"relaxation_and_ground_state": ["The learned potential PET-MAD, first guess at the structure, which DFT may not use (10 atoms): 11 s on 4 vCPUs (AMD EPYC).", "Our DFT code, r²SCAN single point, 7 runs (10 atoms): from 10 s (160 k-points, light settings) to 30 s (192 k-points, spin-polarised, light settings) on 4 vCPUs (AMD EPYC), summing to 2.6 min.", "Our DFT code, r²SCAN single point, 4 runs (spin-polarised): from 17 s (10 atoms, 448 k-points) to 93 s (40 atoms, 75 k-points, light settings) on 16 vCPUs (AMD EPYC), summing to 2.6 min.", "Our DFT code, r²SCAN relaxation, 2 runs (10 atoms, spin-polarised): 27 s (192 k-points, 6 steps) and 34 s (448 k-points, 4 steps) on 16 vCPUs (AMD EPYC).", "Our DFT code, r²SCAN single point, 4 runs (spin-polarised, light settings): from 25 s (20 atoms, 96 k-points) to 1.9 min (40 atoms, 48 k-points) on 16 vCPUs (AMD EPYC), summing to 3.9 min.", "Our DFT code, r²SCAN single point with band energies (10 atoms, 448 k-points, bands at 165 k-points, spin-polarised): 29 s on 16 vCPUs (AMD EPYC).", "Our DFT code, r²SCAN single point with density of states (10 atoms, 108 k-points, 864-point k-mesh for the density of states, spin-polarised): 19 s on 16 vCPUs (AMD EPYC).", "Our DFT code, r²SCAN+SOC single point with density of states (10 atoms, 108 k-points, 864-point k-mesh for the density of states): 62 s on 16 vCPUs (AMD EPYC).", "Together these used 2.7 vCPU-hours."]}}